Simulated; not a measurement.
{"formula": "Bi4GeTe7", "space_group": "P-3m1", "property": "relaxed structure and ground state", "method": {"name": "rev-vdW-DF2", "program": "VASP 6.6.1", "in_general": "The crystal is relaxed with density functional theory in VASP, a plane-wave PAW code, using rev-vdW-DF2, a nonlocal van der Waals functional, with spin. DFT starts from a learned potential's guess (PET-MAD or PET-OMat) where that lies near the starting structure, and from the starting structure too where the guess goes far. A few collinear magnetic orders are tried wherever a moment survives, and the relaxation keeps the starting symmetry unless such an order lowers it. All this is at 0 K, for perfectly ordered crystals, without zero-point energy, spin–orbit coupling or a Hubbard U. VASP gives the energies, forces and stresses, and our own optimiser moves the atoms and the cell, with the stress corrected for the finite cutoff.", "as_run": ["These runs have the PAW file Te_sv_GW, which has Te's 4s, 4p and 4d shells in the valence, though most of our runs in VASP freeze those."], "caveats": ["Spin–orbit coupling, which is left out, may narrow or close this gap. In our tests on 266 insulators with bismuth, pooled over methods from PBE and r²SCAN to hybrids and G₀W₀, it took 0.45 eV off the gap in the median, and up to 1.7.", "The real crystal has Ge and Bi partly mixed. This is an ordered model of it."]}, "values": {"volume_Å3_per_atom": 33.74, "density_g_per_cm3": 7.39, "formation_energy_eV_per_atom": -0.206, "band_gap_eV": 0.47, "least_direct_gap_eV": 0.47, "magnetic_order": "none"}, "structure": {"cell": {"a": 4.39, "c": 24.252}, "sites": [["Bi", "2d", "1/3", "2/3", 0.1542], ["Bi", "2d", "1/3", "2/3", 0.4151], ["Ge", "1a", 0, 0, 0], ["Te", "1b", 0, 0, 0.5], ["Te", "2c", 0, 0, 0.2262], ["Te", "2d", "1/3", "2/3", 0.6569], ["Te", "2d", "1/3", "2/3", 0.9317]], "relaxed_in": "rev-vdW-DF2", "starting_structure": "a calculated one from the Materials Project", "before_relaxation": {"space_group": "P-3m1", "cell": {"a": 4.383, "c": 24.914}, "sites": [["Bi", "2d", "1/3", "2/3", 0.1505], ["Bi", "2d", "1/3", "2/3", 0.4173], ["Ge", "1a", 0, 0, 0], ["Te", "1b", 0, 0, 0.5], ["Te", "2c", 0, 0, 0.2199], ["Te", "2d", "1/3", "2/3", 0.652], ["Te", "2d", "1/3", "2/3", 0.9335]]}}, "notes_on_the_results": {"notes": ["Relaxed Bi₄GeTe₇: space group P-3m1, 12 atoms in the primitive cell, 33.74 Å³ per atom, 7.39 g/cm³", "Neighbours: Bi1 and Bi2 have 6 Te at 3.08 to 3.28 Å [BiTe₆ octahedron, angles 84 to 92°]. Ge has 6 Te at 3.03 Å [GeTe₆ octahedron]. Te1 has 6 Bi at 3.27 Å. Te2 and Te3 have 3 Bi at 3.08 Å. Te4 has 3 Ge at 3.03 Å and 3 Bi at 3.28 Å.", "The strongest bonds, judged by their lengths, form layers, and the shortest contact between those is Te–Te at 3.80 Å.", "Formation energy: −0.206 eV per atom, from rhombohedral Bi (space group R-3m), Ge (space group Fd-3m) and trigonal Te (space group P3_121).", "Magnetism: no moments survive from a start with parallel spins.", "Band gap (rev-vdW-DF2): 0.47 eV, direct, at A. Spin–orbit coupling, which is left out, may narrow or close this gap. In our tests on 266 insulators with bismuth, pooled over methods from PBE and r²SCAN to hybrids and G₀W₀, it took 0.45 eV off the gap in the median, and up to 1.7.", "These runs have the PAW file Te_sv_GW, which has Te's 4s, 4p and 4d shells in the valence, though most of our runs in VASP freeze those."]}, "run_times": {"this_calculation": ["VASP, rev-vdW-DF2 single point (12 atoms, 16 k-points, spin-polarised, light settings): 1.9 min on 16 vCPUs (AMD EPYC).", "The learned potential PET-OMat, finite-difference Hessian to precondition DFT's relaxation, 2 runs (12 atoms): 8 to 16 s each on 4 vCPUs (AMD EPYC).", "VASP, rev-vdW-DF2 relaxation, 2 runs (12 atoms): 14 min (98 k-points, 3 steps) and 16 min (27 k-points, 5 steps) on 16 vCPUs (AMD EPYC).", "VASP, rev-vdW-DF2 single point with band energies (12 atoms, 98 k-points, bands at 41 k-points): 9.0 min on 16 vCPUs (Intel Xeon).", "Together these used 11 vCPU-hours."]}}